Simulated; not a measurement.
{"formula": "BaPt2As", "space_group": "I-42d", "property": "relaxed structure and formation energy", "method": {"name": "r²SCAN+rVV10", "program": "our DFT code"}, "notes": ["The values with spin–orbit coupling rest on a further run, with no atom moved. All the others leave it out. In our tests on six compounds, our DFT code and VASP differed by 0.01 eV per atom on average in the coupling's effect on the formation energy.", "The hull is built from a list of measured and predicted phases of these elements, in the same method. Most of those were relaxed by a learned potential and then loosely by DFT, which in a few left the potential's cell as it was.", "In our tests the cohesive energies of 22 transition metals missed by 0.4 eV per atom on average, and a compound carries its elements' errors in proportion.", "The states at the Fermi level are averaged over about 0.1 eV.", "The formation energy is relative to bcc Ba, fcc Pt and grey As."], "values": {"formation_energy_eV_per_atom": -0.834, "energy_above_hull_meV_per_atom": 78, "cohesive_energy_eV_per_atom": 5.22, "band_gap_eV": 0.0, "states_at_fermi_level_per_eV_per_atom": 0.27, "unenhanced_sommerfeld_coefficient_mJ_per_K2_per_mol_of_atoms": 0.64, "density_g_per_cm3": 9.21, "volume_Å3_per_atom": 27.16, "magnetic_order": "none", "formation_energy_with_spin_orbit_eV_per_atom": -0.797, "band_gap_with_spin_orbit_eV": 0.0, "states_at_fermi_level_with_spin_orbit_per_eV_per_atom": 0.35, "dimensions_of_bonding": 3, "is_polar": false, "nearest_neighbours_Å": {"Pt–As": 2.41, "Ba–Pt": 3.44}, "neighbours": {"Ba": "8 Pt (4 at 3.44 and 4 at 3.63 Å) and 4 As at 3.66 Å", "Pt": "2 As at 2.41 Å, 2 Pt at 2.60 Å and 4 Ba (2 at 3.44 and 2 at 3.63 Å)", "As": "4 Pt at 2.41 Å and 4 Ba at 3.66 Å"}, "lowest_mixture_of_other_formulas": [{"formula": "BaPtAs", "space_group": "P2_13", "share_of_atoms": 0.5, "formation_energy_eV_per_atom": -1.148, "structure_is_from": "the Materials Project"}, {"formula": "Ba2Pt8As", "space_group": "Amm2", "share_of_atoms": 0.417, "formation_energy_eV_per_atom": -0.658, "structure_is_by_analogy": true}, {"formula": "BaPt4As6", "space_group": "C2/c", "share_of_atoms": 0.083, "formation_energy_eV_per_atom": -0.772, "structure_is_from": "the Materials Project"}], "energy_above_that_mixture_meV_per_atom": 78}, "structure": {"cell": {"a": 5.182, "c": 16.18}, "sites": [["Ba", "4a", 0, 0, 0], ["Pt", "8d", 0.4749, 0.25, 0.125], ["As", "4b", 0, 0, 0.5]], "relaxed_in": "r²SCAN+rVV10", "before_relaxation": {"source": "a calculated one from the Alexandria database", "space_group": "I-42d", "cell": {"a": 5.298, "c": 16.262}, "sites": [["Ba", "4a", 0, 0, 0], ["Pt", "8d", 0.487, 0.25, 0.125], ["As", "4b", 0, 0, 0.5]]}}, "notes_on_the_results": {"notes": ["DFT reaches this structure both by itself and after a learned potential has taken the relaxation's first steps. No distortion of lower symmetry was looked for, except any that an order of spins or orbitals brings, so the crystal may be unstable against one.", "Through its 4 As, Ba shares edges with 4 Ba, and corners with 4 Ba (Ba–As–Ba 180°). That count leaves out Pt.", "No other structure of this formula was found to lie lower.", "No lower state came from starting with parallel spins.", "Its electrons could fill whole bands, but these overlap the next by at least 0.89 eV."], "on_the_method": {"known_error": "On compounds with a large volume per atom in our tests, it missed measured formation enthalpies by 0.06 eV per atom and volumes by 1.7% on average. Its competing phases and elements may have used any of our builds. Put on one zero, their energies agreed within 0.13 meV per atom in nine of ten, but about one magnetic run in fifty ended in another state."}}, "run_times": {"relaxation_and_ground_state": ["The learned potential PET-MAD, first guess at the structure, which DFT may not use (8 atoms): 13 s on 4 vCPUs (AMD EPYC).", "Our DFT code, r²SCAN+rVV10 single point, 5 runs (8 atoms): from 9 s (147 k-points, light settings) to 16 s (36 k-points, spin-polarised) on 4 vCPUs (AMD EPYC), summing to 67 s.", "Our DFT code, r²SCAN+rVV10 relaxation, 2 runs (8 atoms): 11 s (392 k-points, 5 steps) and 13 s (200 k-points, 7 steps) on 16 vCPUs (AMD EPYC).", "Our DFT code, r²SCAN+rVV10 relaxation (8 atoms, 75 k-points, 7 steps): 17 s on 4 vCPUs (AMD EPYC).", "Our DFT code, r²SCAN+rVV10 single point with band energies (8 atoms, 243 k-points, bands at 111 k-points): 15 s on 16 vCPUs (AMD EPYC).", "Our DFT code, r²SCAN+rVV10 single point with density of states (8 atoms, 147 k-points, 1,176-point k-mesh for the density of states): 13 s on 16 vCPUs (AMD EPYC).", "Our DFT code, r²SCAN+rVV10+SOC single point with density of states (8 atoms, 147 k-points, 1,176-point k-mesh for the density of states): 34 s on 16 vCPUs (AMD EPYC).", "Together these used 29 vCPU-minutes."]}}